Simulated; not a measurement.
{"formula": "Ce3CuSiS7", "space_group": "P6_3", "property": "magnetic ordering temperature, exchange couplings and magnons", "method": {"name": "r²SCAN linear response, with a classical Monte Carlo", "program": "The DFT code and UppASD 6.0.2", "known_error": "Our tests had too few crystals with such spins to give its error."}, "notes": ["These values belong to the calculated collinear order, which may well not be the real one, and another order would have others.", "The spins are turned slightly, with all the electrons free to relax, and the energy is mapped on E = −Σ J e·e over pairs of unit vectors, so a positive J favours parallel spins.", "The response is on a k-mesh of 96 points, with 252 empty bands and a smearing of 0.05 eV.", "The Curie–Weiss temperature is much rougher than an ordering temperature, and can have the wrong sign where couplings compete.", "With the same couplings, quantum spins S would have mean-field and Curie–Weiss temperatures (S + 1)/S times as large as these classical ones.", "The remaining notes are on the crystal's structure and ground state.", "r²SCAN leaves the 4f electron of trivalent Ce at the Fermi level, which can make an insulator a metal. A partly filled 4f shell has several states in r²SCAN, and a calculation can end in one that is up to 0.1 eV per atom above the lowest.", "r²SCAN can choose the wrong magnetic order, or give one to a crystal that really has none."], "caution": "Some of these results are doubtful; see the notes after them.", "values": {"curie_temperature_K": null}, "structure": {"cell": {"a": 10.251, "c": 5.823}, "sites": [["Ce", "6c", 0.1257, 0.3571, 0], ["Cu", "2a", 0, 0, 0.4729], ["Si", "2b", "1/3", "2/3", 0.5864], ["S", "2b", "1/3", "2/3", 0.2248], ["S", "6c", 0.0865, 0.2483, 0.4834], ["S", "6c", 0.1137, 0.5879, 0.7256]], "relaxed_in": "r²SCAN", "starting_structure": "a calculated one from the Materials Project"}, "ground_state": {"method": "r²SCAN", "program": "dft", "energy_above_hull_meV_per_atom": 0, "magnetic_order": "ferromagnetic", "kind_of_order_is_decided_in_this_method": false}, "notes_on_the_results": {"notes": ["Because of the f moments of Ce, none of the figures below is given as a value.", "In this calculation it is an insulator. Its spins are Ce 1.00 μB, with what they induce around them. Spin–orbit coupling is left out, and the functional describes the f moments of Ce badly, so what follows may be far from the truth.", "The chief couplings in meV, each with the first atom's number of such neighbours: Ce–Ce +0.13 (4 at 4.34 Å), +0.08 (2 at 4.85 Å), −0.18 (2 at 5.57 Å), +0.14 (2 at 5.59 Å), +0.04 (2 at 5.82 Å).", "All of one atom's couplings add up to: Ce +0.73 meV. The model fades them out between 7 and 14 Å, and each sum is of the faded ones, though the chief couplings are given whole.", "Cooled in UppASD, the model ends in a spiral or canted state, 0.09 meV per spin below this order. That gain is 19.9% of the cooled state's energy. In that state the Ce–Ce pairs at 4.34 Å that are parallel in this order have a mean cosine of +0.51, and the Ce–Ce pairs at 5.57 Å that are parallel in this order have a mean cosine of −0.46.", "In a classical Monte Carlo (UppASD) the cooled state orders at 2.0 K, against 3.6 K in mean field. That state isn't the collinear order that was calculated. Couplings from small turns may not hold so far from the calculated order, so they suggest only that turning some spins would lower it. The Curie–Weiss temperature is +2.8 K.", "In our tests this response put near neighbours' couplings up to about 4 meV too far in favour of the order that it started from. With couplings as weak as these, that can decide whether the order is stable, and raise its temperature and its magnons' energies and speeds.", "The remaining notes are on the crystal's structure and ground state.", "The magnetic order is undecided, since the runs disagree on how the lowest states rank.", "The magnetic order is in doubt, since the runs that ranked the orders may have filled the orbitals differently.", "Beside the open 4f shell of trivalent Ce, the gap in r²SCAN usually opens at the 4f levels, and one of this size was typically a third of HSE06's in our tests."]}, "run_times": {"this_property": ["r²SCAN single point with exchange couplings (24 atoms, 96 k-points, spin-polarised): 25 min on 16 vCPUs (AMD EPYC).", "UppASD, classical Heisenberg Monte Carlo temperature scan with the model's ground state (6 spins and 378 couplings per cell, supercells of some thousands of spins): 29 s on 16 vCPUs (AMD EPYC).", "Together these used 6.8 vCPU-hours."]}}